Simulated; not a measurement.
{"formula": "BaLa2Te4", "space_group": "Cmcm", "property": "lattice thermal conductivity", "of": {"temperature_K": 300}, "method": {"name": "harmonic phonons by finite displacements in r²SCAN+rVV10", "program": "Our DFT code for the forces and phonopy 4.13 for the interpolation, with our own scripts for the force constants and sums", "known_error": "In our tests of r²SCAN, 11 of 136 crystals with a measured structure had an imaginary mode, and in 7 crystals whose lowest mode was at 20i to 73i cm⁻¹, VASP's lay within 9 cm⁻¹ of it."}, "notes": ["The values leave out spin–orbit coupling.", "The remaining notes are on the crystal's structure and ground state.", "Without spin–orbit coupling, a narrow gap in r²SCAN+rVV10 of a compound of Sb, Te, Hg or Tl can be too wide as well as too narrow.", "With spin–orbit coupling a gap in r²SCAN+rVV10 is usually too narrow, so it needn't be nearer the real one than the gap without."], "caution": "Some of these results are doubtful; see the notes after them.", "values": {"conductivity_W_per_m_K": null}, "structure": {"cell": {"a": 4.644, "b": 15.161, "c": 15.645}, "sites": [["Ba", "4c", 0, 0.1117, 0.25], ["La", "8f", 0, 0.3654, 0.0671], ["Te", "4a", 0, 0, 0], ["Te", "4c", 0, 0.4468, 0.25], ["Te", "8f", 0, 0.2707, 0.6182]], "relaxed_in": "r²SCAN+rVV10", "starting_structure": "a calculated one from the Alexandria database"}, "ground_state": {"method": "r²SCAN+rVV10", "program": "our DFT code", "energy_above_hull_meV_per_atom": 46, "magnetic_order": "none"}, "notes_on_the_results": {"notes": ["No conductivity was calculated, since the Boltzmann equation needs every phonon to be real.", "There are imaginary modes at 1 of the 6 wavevectors that were calculated. The lowest calculated mode is 11i cm⁻¹ at Γ. It has 62% of its kinetic energy on Te, 19% on La and 19% on Ba. Te moves furthest. So the crystal would probably distort at 0 K, unless zero-point motion prevents it. Heat can make such a structure stable, which harmonic phonons can't show.", "The remaining notes are on the crystal's structure and ground state.", "The crystal lies 46 meV per atom above another structure of this formula, one built by analogy in space group I-42d."]}, "run_times": {"this_property": ["Our DFT code, r²SCAN+rVV10 single point, 63 runs: from 11 s (14 atoms, 56 k-points) to 90 s (28 atoms, 28 k-points) on 16 vCPUs, summing to 52 min.", "Our DFT code, r²SCAN DFPT permittivity and Born charges with their ground state (14 atoms, 48 k-points, further k-points of its own for the field's response): 1.9 min on 16 vCPUs (Intel Xeon).", "phonopy, phonon spectrum and thermal properties from given force constants (14 atoms): 3 s on 4 vCPUs (AMD EPYC).", "phonopy, phonon density of states from given force constants (14 atoms): 1 s on 4 vCPUs (AMD EPYC).", "Together these used 14 vCPU-hours."]}}